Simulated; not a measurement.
{"formula": "Cd2SeS", "space_group": "P-4m2", "property": "point defect", "of": {"defect": "S vacancy"}, "method": {"name": "DD-RSH-CAM supercell at one k-point, with the atoms held where r²SCAN+rVV10 left them after a search in PBEsol, and corrected for its size", "program": "VASP 6.6.1, with our DFT code for the band gap and the permittivities, and pydefect 0.10.1 for the correction", "known_error": "Seven anion vacancies' levels were 0.2 eV from measured ones on average."}, "notes": ["Charges from +2 to −2 were calculated, in a supercell of 48 atoms whose images lie 11.2 Å apart. There, at one mean-value k-point, away from Γ, VASP relaxed 13 defect structures with PBEsol, and then, with r²SCAN+rVV10, the best at each charge that the defect held. A relaxation stops, often at its first step in the second functional, once it is predicted to gain under 4 meV more in the first or 8 meV in the second, and that gain is counted. One that runs out of steps may have up to 50 meV left. The size correction (after Kumagai and Oba) uses a static permittivity of 9.4.", "The remaining notes are on the crystal's structure and ground state.", "The gap in r²SCAN+rVV10 is typically 20 to 30% too narrow, by our tests."], "structure": {"cell": {"a": 4.226, "c": 5.973}, "sites": [["Cd", "2g", 0, 0.5, 0.2621], ["Se", "1a", 0, 0, 0], ["S", "1c", 0.5, 0.5, 0.5]], "relaxed_in": "r²SCAN+rVV10", "starting_structure": "a calculated one from the Open Quantum Materials Database"}, "values": {"host_band_gap_eV": 2.27, "stable_charges": [2, 0], "transition_levels": [{"charges": "+2/0", "above_valence_band_eV": 1.62, "below_conduction_band_eV": 0.65}]}, "ground_state": {"method": "r²SCAN+rVV10", "program": "our DFT code", "energy_above_hull_meV_per_atom": 7, "magnetic_order": "none"}, "notes_on_the_results": {"notes": ["VASP then ran DD-RSH-CAM on five of the defect's structures and on the perfect cell, with the atoms held. Those are the states that were stable in r²SCAN or might become so, and the hybrid hasn't tested any other charge. The valence-band top is the perfect cell's highest level, moved by r²SCAN's step from its k-point to the true top, and the gap of 2.3 eV is DD-RSH-CAM's by our DFT code. DD-RSH-CAM's share of exact exchange falls from 100% at short range to 17% at long range, which is the inverse of the crystal's electronic permittivity, and is half way between at 0.4 Å.", "As the Fermi level rises through the gap, the defect's charge goes from +2 to 0. (+2/0) lies 1.62 eV above the valence-band top and 0.65 eV below the conduction-band bottom. It takes more than one electron at once (negative U), and there the charge +1 lies 0.43 eV higher. No negative state was found to be stable in the gap (though the crossing (0/−1) lies only 0.35 eV inside the conduction band).", "Counting from the valence-band top, the study from r²SCAN+rVV10's energies, in HSE06's gap of 1.8 eV, has (+2/0) at 1.06 eV. That puts (+2/0) 0.70 eV below HSE06's conduction-band bottom.", "At a charge of +2, its 4 nearest Cd (at first 2.55 Å away) move about 0.75 Å outwards. At a charge of 0, its 4 nearest Cd (at first 2.55 Å away) move by up to 0.7 Å inwards."]}, "run_times": {"this_property": ["Our DFT code, r²SCAN DFPT permittivity and Born charges with their ground state (4 atoms, 216 k-points, 1,000-point k-mesh for the density and further k-points of its own for the field's response): 80 s on 4 vCPUs (AMD EPYC).", "Our DFT code, RPA@r²SCAN dielectric matrix at one q-point with its ground state (4 atoms, 4 k-points, 957 empty bands, 150 eV screening cutoff): 12 s on 16 vCPUs (Intel Xeon).", "Our DFT code, DD-RSH-CAM single point (4 atoms, 245 k-points): 61 s on 16 vCPUs (Intel Xeon).", "Our DFT code, DD-RSH-CAM's screened stand-in single point with band energies (4 atoms, 245 k-points, bands at 1 k-point): 75 s on 16 vCPUs (Intel Xeon).", "Our DFT code, r²SCAN single point, 2 runs (4 atoms): 4 s (96 k-points) and 8 s (392 k-points) on 4 vCPUs (AMD EPYC).", "Our DFT code, r²SCAN single point with band energies, 2 runs (4 atoms, 96 k-points): 6 s (bands at 3 k-points) and 7 s (bands at 78 k-points) on 4 vCPUs (AMD EPYC).", "Our DFT code, HSE06 single point with band energies (4 atoms, 245 k-points, bands at 1 k-point): 75 s on 16 vCPUs (Intel Xeon).", "Our DFT code, r²SCAN single point with band energies (4 atoms, 245 k-points, bands at 4 k-points): 10 s on 4 vCPUs (Intel Xeon).", "Our DFT code, r²SCAN DFPT Γ-point phonons, permittivity and Born charges with their ground state (4 atoms, 216 k-points, 1,000-point k-mesh for the density and further k-points of its own for the field's response): 3.3 min on 4 vCPUs (Intel Xeon).", "pydefect, finite-size charge corrections, 18 runs: 2 to 3 s each on 4 vCPUs (AMD EPYC), summing to 40 s.", "Its runs, timed or not, include those on the perfect crystal, and the semilocal search for the defect's structures."]}}